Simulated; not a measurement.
{"formula": "BiCrIrO6", "space_group": "P4_2nm", "property": "magnetic moments under pressure", "method": {"name": "r²SCAN+U (U = 1 eV on Cr), from cells of slightly less and more volume with the shape and atoms relaxed, at 0 K", "program": "dft", "known_error": "In our tests of r²SCAN on three strongly magnetic metals, the net moment's fall with pressure was within 12% of the measured one in two of them, but three times too small in YFe₂, and in 29 crystals whose d ln m/d ln V was 1 or more, another meta-GGA found no magnetic order in half, and typically differed by a factor of two in the rest."}, "notes": ["The values leave out spin–orbit coupling.", "The remaining notes are on the crystal's structure and ground state.", "The magnetic orders were compared without spin–orbit coupling, which is strong on Ir, and can change which is lowest.", "r²SCAN+U can choose the wrong magnetic order, or give one to a crystal that really has none."], "caution": "The crystal's structure or ground state is in some doubt; see the notes after the results.", "structure": {"cell": {"a": 4.664, "c": 9.565}, "sites": [["Bi", "2a", 0, 0, 0], ["Cr", "2a", 0, 0, 0.3324], ["Ir", "2a", 0, 0, 0.6674], ["O", "4c", 0.1778, 0.1778, 0.498], ["O", "4c", 0.1986, 0.1986, 0.8223], ["O", "4c", 0.2035, 0.2035, 0.1775]], "relaxed_in": "r²SCAN+U (U = 1 eV on Cr)", "starting_structure": "a calculated one from the Alexandria database"}, "values": {"log_moment_slope_with_log_volume": 0.74, "hydrostatic_bulk_modulus_GPa": 182}, "ground_state": {"method": "r²SCAN+U", "program": "dft", "energy_above_hull_meV_per_atom": 101, "magnetic_order": "ferrimagnetic"}, "notes_on_the_results": {"notes": ["With 2% less and more volume (steps of 0.02 in ln V), and the shape and atoms relaxed, in the same magnetic order, the pressure changes by +3.86 and −3.41 GPa, which is a bulk modulus of 182 GPa. Each 1% of volume changes a by 0.41% and c by 0.18%.", "The integral of the spin density's size, which is 0.44 μB per atom, changes by −1.32% when squeezed and by +1.63% when stretched, so d ln m/d ln V is 0.74. The net moment changes by +0.025 and −0.043 μB per formula unit.", "The remaining notes are on the crystal's structure and ground state.", "The crystal comes out as a metal with its U, which suits insulators: a U favours moments, and an order of charges or orbitals that would open a gap can be missed."]}, "run_times": {"this_property": ["r²SCAN+U relaxation in a fixed cell, 5 runs (18 atoms, 432 k-points, spin-polarised): from 26 s (2 steps) to 2.0 min (6 steps) on 16 vCPUs, summing to 5.8 min."]}}